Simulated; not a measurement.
{"formula": "MgCd4S5", "space_group": "I-4", "property": "relaxed structure and formation energy", "method": {"name": "r²SCAN+rVV10", "program": "dft", "known_error": "On compounds with a large volume per atom in our tests, it missed measured formation enthalpies by 0.06 eV per atom and volumes by 1.7% on average. Its competing phases and elements may have used any of our builds. Put on one zero, their energies agreed within 0.13 meV per atom in nine of ten, but about one magnetic run in fifty ended in another state."}, "notes": ["A learned potential took the relaxation's first steps, and DFT finished it. No distortion of lower symmetry was looked for, except any that an order of spins or orbitals brings, so the crystal may be unstable against one.", "The hull is built from a list of measured and predicted phases of these elements, in the same method. Most of those were relaxed by a learned potential and then loosely by DFT, which in a few left the potential's cell as it was.", "A label such as S1 counts that element's sites, in the structure's order.", "The formation energy is relative to hcp Mg, hcp Cd and orthorhombic S₈.", "The gap in r²SCAN+rVV10 is typically 20 to 30% too narrow, by our tests."], "structure": {"cell": {"a": 9.181, "c": 5.81}, "sites": [["Mg", "2a", 0, 0, 0], ["Cd", "8g", 0.1005, 0.2981, 0.5008], ["S", "2c", 0, 0.5, 0.25], ["S", "8g", 0.0966, 0.8053, 0.7585]], "relaxed_in": "r²SCAN+rVV10", "before_relaxation": {"source": "a calculated one, made by putting other elements into a structure from the Materials Project or the Crystallography Open Database and relaxing it with the learned potential PET-OMat", "space_group": "I-4", "cell": {"a": 9.306, "c": 5.885}, "sites": [["Mg", "2a", 0, 0, 0], ["Cd", "8g", 0.1009, 0.2982, 0.5009], ["S", "2c", 0, 0.5, 0.25], ["S", "8g", 0.0965, 0.8055, 0.758]]}}, "values": {"formation_energy_eV_per_atom": -0.955, "energy_above_hull_meV_per_atom": 14, "cohesive_energy_eV_per_atom": 3.21, "band_gap_eV": 1.98, "gap_is_direct": true, "least_direct_gap_eV": 1.98, "density_g_per_cm3": 4.3, "volume_Å3_per_atom": 24.48, "magnetic_order": "none", "dimensions_of_bonding": 3, "is_polar": false, "nearest_neighbours_Å": {"Mg–S": 2.44, "Cd–S": 2.53}, "neighbours": {"Mg": "4 S at 2.44 Å [MgS₄ tetrahedron]", "Cd": "4 S (3 at 2.53 and 1 at 2.54 Å) [CdS₄ tetrahedron]", "S1": "4 Cd at 2.53 Å", "S2": "1 Mg at 2.44 Å and 3 Cd (2 at 2.53 and 1 at 2.54 Å)"}, "lowest_mixture_of_other_formulas": [{"formula": "CdS", "space_group": "P6_3mc", "share_of_atoms": 0.8, "formation_energy_eV_per_atom": -0.786, "structure_is_from": "the Materials Project"}, {"formula": "MgS", "space_group": "Fm-3m", "share_of_atoms": 0.2, "formation_energy_eV_per_atom": -1.699, "structure_is_from": "the Materials Project"}], "energy_above_that_mixture_meV_per_atom": 14}, "notes_on_the_results": {"notes": ["Through its 4 S, Mg shares corners with 12 Cd. Through its 4 S, Cd shares corners with 3 Mg and 9 Cd (Cd–S–Cd 107 to 110°).", "Another structure of this formula, one from Alexandria in space group R3m, lies 3 meV per atom above the crystal, which counts as a tie, and has nearly the same volume.", "No moments survive from a start with parallel spins.", "The band gap is direct, at Γ."]}, "run_times": {"relaxation_and_ground_state": ["r²SCAN+rVV10 single point, 2 runs (10 atoms): 11 s (160 k-points) and 16 s (45 k-points, spin-polarised) on 4 vCPUs.", "r²SCAN+rVV10 relaxation (10 atoms, 45 k-points, 5 steps): 14 s on 4 vCPUs (Intel Xeon 6975P-C).", "r²SCAN+rVV10 single point with band energies, 2 runs (10 atoms, 45 k-points): 8 s (bands at 3 k-points) and 15 s (bands at 42 k-points) on 4 vCPUs (AMD EPYC).", "Together these used 4.3 vCPU-minutes."]}}